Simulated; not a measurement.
{"formula": "MgVF6", "space_group": "C2", "property": "Bader charges", "method": {"name": "r²SCAN+U (U = 1 eV on V), with Bader's analysis of the density", "program": "our DFT code", "known_error": "In our tests on over 100 crystals, our DFT code's and VASP's mean charges of an element differed by 0.01 e in the median, and by about 0.3 e at most, in perchlorates, where our DFT code's match a calculation with all the electrons."}, "notes": ["A Bader charge is not an oxidation state: in a salt it's usually smaller, and in an alloy it also counts how the atoms share the space.", "Our own script averages the atoms' charges, and gives any maximum of the density on a bond between two like atoms of a non-metal or metalloid to those atoms.", "The remaining notes are on the crystal's structure and ground state.", "In our tests on five chlorides and bromides, the gap in r²SCAN with a U was up to 1.5 eV too narrow. We have tested no fluoride, whose gap may be several eV too narrow.", "r²SCAN+U can choose the wrong magnetic order, or give one to a crystal that really has none.", "A U can give moments to a compound with one d electron that really has none, as it does the metal SrVO₃, and VO₂, whose ions really pair.", "With a U, an order of the d orbitals can distort a crystal far more than it really does."], "caution": "The crystal's structure or ground state is in some doubt; see the notes after the results.", "values": {"mean_charges_e": {"Mg": 1.81, "V": 2.47, "F": -0.71}, "mean_basin_volumes_Å3": {"Mg": 4.6, "V": 6.4, "F": 13.5}}, "structure": {"cell": {"a": 4.869, "b": 8.257, "c": 4.569, "beta": 90.59}, "sites": [["Mg", "2a", 0, 0, 0], ["V", "2b", 0, 0.663, 0.5], ["F", "4c", 0.1393, 0.825, 0.2638], ["F", "4c", 0.1682, 0.5179, 0.2581], ["F", "4c", 0.1887, 0.1583, 0.258]], "relaxed_in": "r²SCAN+U (U = 1 eV on V)", "starting_structure": "a calculated one from the Alexandria database"}, "ground_state": {"method": "r²SCAN+U", "program": "our DFT code", "energy_above_hull_meV_per_atom": 19, "magnetic_order": "ferromagnetic", "kind_of_order_is_decided_in_this_method": false}, "notes_on_the_results": {"notes": ["The remaining notes are on the crystal's structure and ground state.", "The crystal's relaxation began in space group P312 with 8 atoms in the primitive cell, and didn't keep that symmetry.", "The crystal lies 19 meV per atom above another structure of this formula, one from the Materials Project in space group P-1.", "The magnetic order is undecided, since the lowest states are too close to rank with confidence.", "The gap depends on the order: in r²SCAN+U and on the same k-points, another state, with opposed spins and no net moment, has a gap that is 0.13 eV wider."]}, "run_times": {"this_property": ["Our DFT code, r²SCAN+U single point with Bader charges (8 atoms, 384 k-points, spin-polarised): 78 s on 4 vCPUs (Intel Xeon)."]}}